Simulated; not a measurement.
{"formula": "Mo3CrRh4", "space_group": "I4/mmm", "property": "orbital make-up of the electronic states", "method": {"name": "r²SCAN, with Löwdin's projections of the states", "program": "our DFT code", "known_error": "In our tests on 61 crystals, our DFT code and VASP agreed within 0.05 eV on a centre and 1 point on a share nine times in ten, but another choice of orbitals often changes a share by 10 to 60% of itself, and typically moves a centre by 0.1 eV, or by 0.3 for an early metal's d and 0.7 for a metal's p."}, "notes": ["Our DFT code projects the states on free atoms' orbitals, made orthogonal by Löwdin's method, and our own script averages over energy, so counts and shares are approximate.", "A shell's centre is the mean energy of the middle 80% of its filled states, over all its element's atoms, and its marks are the means around their 10% and 90% points. Its count includes its share of the bonds, so a formally empty shell has one too.", "Energies are from the Fermi level, and states are counted down to −12 eV, or −17 for Mo 4d and Cr 3d. A shell may have gaps between its marks, so its centre is a mean and needn't be a level. Weight in a distant band can pull a mark far out, and the centre too.", "Densities of states are of both spins, and are converged to about 5%, except beside narrow peaks and in dips. Those at the Fermi level are averaged over about 0.1 eV, so beside a steep edge they take in its tail.", "The rest of the states lies in shells that aren't named, such as most elements' outer s, or in no orbital, as between the atoms. Most metals' empty p shells aren't projected on, so their neighbours' counts and shares take in part of that weight.", "The remaining notes are on the crystal's structure and ground state.", "r²SCAN puts the magnetic metals Cr, Fe and Co too low in energy beside many of their compounds, so one that has been made can seem unstable, most of all where that element is among its competing phases.", "r²SCAN can give a metal moments that are too large, or that the real one lacks, and can choose the wrong order."], "structure": {"cell": {"a": 3.843, "c": 15.366}, "sites": [["Mo", "2a", 0, 0, 0], ["Mo", "4e", 0, 0, 0.2513], ["Cr", "2b", 0, 0, 0.5], ["Rh", "8g", 0, 0.5, 0.1227]], "relaxed_in": "r²SCAN", "starting_structure": "a calculated one from the Alexandria database"}, "values": {"filled_shells": {"Mo 4d": {"electrons_per_atom": 5.1, "centre_eV": -2.86, "lower_mark_eV": -5.3, "upper_mark_eV": -0.6}, "Cr 3d": {"electrons_per_atom": 5.0, "centre_eV": -2.09, "lower_mark_eV": -4.7, "upper_mark_eV": -0.5}, "Rh 4d": {"electrons_per_atom": 8.2, "centre_eV": -3.22, "lower_mark_eV": -5.2, "upper_mark_eV": -1.1}}, "states_at_the_fermi_level_per_eV_per_atom": 0.51, "mean_states_per_eV_per_atom_in_ranges_from_the_fermi_level": {"−1.5 to 0 eV": 1.04, "−0.3 to 0 eV": 0.67, "0 to 0.3 eV": 0.59, "0 to 1.5 eV": 0.92}, "shares_at_the_fermi_level_percent": {"Mo 4d": 43, "Rh 4d": 32, "Cr 3d": 14, "the rest": 11}, "states_at_the_fermi_level_per_eV_per_atom_of_its_element": {"Mo 4d": 0.59, "Cr 3d": 0.58, "Rh 4d": 0.33}}, "ground_state": {"method": "r²SCAN", "program": "our DFT code", "energy_above_hull_meV_per_atom": 52, "magnetic_order": "antiferromagnetic"}, "notes_on_the_results": {"notes": ["Within 1.5 eV of the Fermi level the density of states, per eV and atom and averaged over about 0.1 eV, is highest (1.36) at −1.20 eV. Within 1.5 eV of the Fermi level it is lowest (0.51) at the Fermi level."]}, "run_times": {"this_property": ["Our DFT code, r²SCAN single point with density of states (16 atoms, 7×7×7 k-mesh, 2,028-point k-mesh for the density of states, spin-polarised): 92 s on 16 vCPUs (AMD EPYC)."]}}